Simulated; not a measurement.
{"formula": "Hf4PdGa", "space_group": "P4/mcc", "property": "orbital make-up of the electronic states", "method": {"name": "r²SCAN, with Löwdin's projections of the states", "program": "our DFT code", "known_error": "In our tests on 61 crystals, our DFT code and VASP agreed within 0.05 eV on a centre and 1 point on a share nine times in ten, but another choice of orbitals often changes a share by 10 to 60% of itself, and typically moves a centre by 0.1 eV, or by 0.3 for an early metal's d and 0.7 for a metal's p."}, "notes": ["Our DFT code projects the states on free atoms' orbitals, made orthogonal by Löwdin's method, and our own script averages over energy, so counts and shares are approximate.", "A shell's centre is the mean energy of the middle 80% of its filled states, over all its element's atoms, and its marks are the means around their 10% and 90% points. Its count includes its share of the bonds, so a formally empty shell has one too.", "Energies are from the Fermi level, and states are counted down to −12 eV, or −17 for Hf 5d, Ga 4s and Ga 4p. A shell may have gaps between its marks, so its centre is a mean and needn't be a level. Weight in a distant band can pull a mark far out, and the centre too.", "Densities of states are of both spins, and are converged to about 5%, except beside narrow peaks and in dips. Those at the Fermi level are averaged over about 0.1 eV, so beside a steep edge they take in its tail.", "The rest of the states lies in shells that aren't named, such as most elements' outer s, or in no orbital, as between the atoms. Most metals' empty p shells aren't projected on, so their neighbours' counts and shares take in part of that weight.", "These states are calculated without spin–orbit coupling, which would split Hf 5d."], "caution": "The crystal's structure or ground state is in some doubt; see the notes after the results.", "values": {"filled_shells": {"Hf 5d": {"electrons_per_atom": 3.0, "centre_eV": -1.53, "lower_mark_eV": -4.6, "upper_mark_eV": -0.3}, "Pd 4d": {"electrons_per_atom": 9.1, "centre_eV": -4.19, "lower_mark_eV": -5.3, "upper_mark_eV": -2.6}, "Ga 4s": {"electrons_per_atom": 1.0, "centre_eV": -6.76, "lower_mark_eV": -8.8, "upper_mark_eV": -2.9}, "Ga 4p": {"electrons_per_atom": 2.5, "centre_eV": -2.57, "lower_mark_eV": -6.3, "upper_mark_eV": -0.5}}, "states_at_the_fermi_level_per_eV_per_atom": 0.65, "mean_states_per_eV_per_atom_in_ranges_from_the_fermi_level": {"−1.5 to 0 eV": 1.04, "−0.3 to 0 eV": 1.03, "0 to 0.3 eV": 0.64, "0 to 1.5 eV": 0.7}, "shares_at_the_fermi_level_percent": {"Hf 5d": 78, "Ga 4p": 7, "Pd 4d": 4, "Ga 4s": 1, "the rest": 11}, "states_at_the_fermi_level_per_eV_per_atom_of_its_element": {"Hf 5d": 0.77, "Pd 4d": 0.15, "Ga 4s": 0.02, "Ga 4p": 0.26}}, "structure": {"cell": {"a": 6.652, "c": 5.313}, "sites": [["Hf", "8m", 0.1567, 0.3432, 0], ["Pd", "2a", 0, 0, 0.25], ["Ga", "2c", 0.5, 0.5, 0.25]], "relaxed_in": "r²SCAN", "starting_structure": "a calculated one from the Alexandria database"}, "ground_state": {"method": "r²SCAN", "program": "our DFT code", "energy_above_hull_meV_per_atom": 37, "magnetic_order": "antiferromagnetic"}, "notes_on_the_results": {"notes": ["Within 1.5 eV of the Fermi level the density of states, per eV and atom and averaged over about 0.1 eV, is highest (1.32) at −0.90 eV. It stays above half of that from −1.23 to −0.03 eV. Within 1.5 eV of the Fermi level it is lowest (0.34) at −1.35 eV.", "The remaining notes are on the crystal's structure and ground state.", "Only some starts reach its moments, and DFT often gives such a metal moments that the real one lacks, so this one's may not be real."]}, "run_times": {"this_property": ["Our DFT code, r²SCAN single point with density of states (24 atoms, 112 k-points, 637-point k-mesh for the density of states, spin-polarised): 5.4 min on 16 vCPUs (Intel Xeon)."]}}